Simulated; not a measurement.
{"formula": "KMgRhCl6", "space_group": "P312", "property": "band gap", "method": {"name": "HSE06, without phonons or spin–orbit coupling, but for the values that name the coupling", "program": "dft", "known_error": "In our tests on 13 compounds of Ru, Rh or Os without moments, to which it gave under 2.3 eV, HSE06's gap was always wider than the measured one, by 0.35 eV on average."}, "notes": ["If this gap lies between the filled and the empty d levels of Rh, excitations within that shell can absorb light far below it.", "HSE06's band edges were sought on its k-mesh, at points where the ground state's bands lie at or near their edges, and where its own levels pointed to a narrower gap. So a place that symmetry doesn't fix is usually taken from those bands, and is only rough.", "Coordinates of k are in the reciprocal axes of the conventional cell."], "values": {"band_gap_eV": 3.58, "gap_type": "indirect", "valence_top_at": "M", "conduction_bottom_at": "near k = (0.32, 0.32, 0.3)", "least_direct_gap_eV": 3.63, "least_direct_gap_at": "near k = (0.29, 0.29, 0.22)", "band_gap_with_spin_orbit_eV": 3.54}, "structure": {"cell": {"a": 6.245, "c": 6.876}, "sites": [["K", "1a", 0, 0, 0], ["Mg", "1d", "1/3", "2/3", 0.5], ["Rh", "1f", "2/3", "1/3", 0.5], ["Cl", "6l", 0.3708, 0.0166, 0.3019]], "relaxed_in": "r²SCAN+rVV10", "starting_structure": "a calculated one from the Alexandria database"}, "ground_state": {"method": "r²SCAN+rVV10", "program": "dft", "energy_above_hull_meV_per_atom": 25, "band_gap_eV": 2.22, "magnetic_order": "none"}, "notes_on_the_results": {"notes": ["The gap with spin–orbit coupling is HSE06's, less the 0.04 eV that the coupling takes from the gap in r²SCAN on this structure."]}, "run_times": {"this_property": ["HSE06 single point with band energies (9 atoms, 4×4×4 k-mesh, bands at 3 k-points): 44 s on 16 vCPUs (Intel Xeon).", "r²SCAN single point, 2 runs (9 atoms): 6 s (4×4×4 k-mesh) and 25 s (192 k-points) on 4 vCPUs.", "r²SCAN single point with band energies, 3 runs (9 atoms, 4×4×4 k-mesh): from 20 s (bands at 12 k-points) to 35 s (bands at 55 k-points) on 4 vCPUs (Intel Xeon), summing to 77 s.", "r²SCAN+SOC single point with band energies (9 atoms, 4×4×4 k-mesh, with a search for the band edges over many further k-points): 11 s on 16 vCPUs (AMD EPYC).", "Together these used 22 vCPU-minutes.", "Of these, the runs added for a study of the band edges with spin–orbit coupling (methods run: r²SCAN, r²SCAN+SOC) used 10 vCPU-minutes.", "A calculation may also rest on runs that weren't added for it."]}}